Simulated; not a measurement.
{"material": "amorphous As₁₈Sb₁₅Ge₁₁Se₅₆", "family": "infrared chalcogenide glasses", "design": {"base": "Se", "second": "Ge", "second_percent": 11, "third": "As", "third_percent": 18, "fourth": "Sb", "fourth_percent": 15}, "nominal_atomic_percent": {"As": 18.0, "Ge": 11.0, "Sb": 15.0, "Se": 56.0}, "method": "One cell of this glass, which learned potentials quenched from the melt and DFT then relaxed. One cell's values scatter about the glass's. The melts were cooled under a load, which was chosen to bring six trial glasses near their measured densities. So fast a quench leaves more disorder than a real glass has, and the composition may really crystallise or unmix. VASP then calculated the cells in r²SCAN+rVV10 at one k-point, without spin. A cell counts as relaxed if no force is over 0.15 eV/Å. A learned potential proposes how the ions follow a strain or a field, and directions in which it slides are pinned. That can leave one cell's modulus a fifth too high. The moduli are Voigt's averages, an upper bound. Neighbours are counted within 0.4 Å of the sum of their covalent radii but not across four-membered rings, and their means are over the atoms. The mean bond length averages each kind of bond's median. The formation energy is from the elements' crystals and molecules, whose runs had their own cutoff and k-meshes, with no correction. The electrons' responses are plain r²SCAN's. The spectrum is of independent electrons on a finer mesh, with the empty bands raised by HSE06's shift. Tauc's line is fitted where α is 100,000 to 400,000 per cm. The index is at 1550 nm, from that spectrum alone. The index leaves out the defects' absorption, below the Tauc gap or under 0.25 eV in r²SCAN. A nearly gapless cell's index can be a fifth from the others'.", "check_against_measurements": {"summary": "Against measurements on chalcogenide films and glasses, this method's mean error, and its root-mean-square error in a change, were: density 3% low and 4% (32 cases, and 1 with no value); Young's modulus 14% low and 20% (32 cases); index 7% high and 11% (18 cases); dielectric constant κ 4% high and 24% (8 cases, and 2 with no value); Tauc gap 22% low and 29% (27 cases). Over amorphous materials of all sorts, they were 1% high and 2% for 50 bond lengths, and 1% high and 13% for 53 coordination numbers. Between like materials the Tauc gap did no better than predicting no change. There were too few cases to judge dielectric constant κ. No formation energy or thermal conductivity was compared.", "properties": {"density": {"bar": "met", "least_change_taken_as_resolved": "10%"}, "Young's modulus": {"bar": "missed, with an error in a change of 20%, against a bar of 13% and 44% for predicting no change", "least_change_taken_as_resolved": "22%"}, "refractive index": {"bar": "missed, with an error in a change of 11%, against a bar of 3.5% and 22% for predicting no change", "least_change_taken_as_resolved": "13%"}, "mean bond length": {"bar": "missed, with an error in a change of 2.7% among films, against a bar of 2% and 22% for predicting no change", "least_change_taken_as_resolved": "4%"}, "mean coordination number": {"bar": "missed, with an error in a change of 13% (15% among films), against a bar of 10% and 69% for predicting no change", "least_change_taken_as_resolved": "17%"}}, "failed": {"Tauc gap, between like materials": "an error in a change of 29%, against a bar of 9% and 24% for predicting no change"}}, "atoms_in_the_cell": {"As": 19, "Ge": 11, "Sb": 15, "Se": 57}, "density_g_per_cm3": 4.625, "youngs_modulus_gpa": 16.205, "mean_coordination": 2.529, "mean_bond_length_angstrom": 2.49, "formation_energy_ev_per_atom": -0.128, "static_dielectric_constant": 15.133, "refractive_index": 2.873, "tauc_gap_ev": 1.562, "bulk_modulus_gpa": 12.746, "shear_modulus_gpa": 6.29, "electronic_dielectric_constant": 7.922, "hse06_gap_between_levels_at_gamma_ev": 1.632, "failures": [], "structure_from_the_learned_potential": {"cubic_cell_side_angstrom": 14.413, "positions_angstrom": {"As": [[13.099, 6.539, 10.397], [7.407, 9.241, 12.45], [2.202, 9.011, 4.923], [0.888, 3.525, 7.718], [4.931, 9.203, 12.047], [13.609, 6.188, 14.336], [2.789, 2.941, 4.949], [1.045, 3.467, 10.225], [9.401, 6.742, 3.746], [10.081, 3.616, 7.788], [4.85, 7.961, 14.208], [7.414, 11.2, 0.403], [12.746, 1.113, 7.835], [2.279, 0.557, 5.555], [5.515, 9.826, 1.316], [0.617, 9.301, 10.347], [8.769, 13.898, 13.908], [0.822, 9.057, 1.431], [5.146, 2.189, 4.658]], "Ge": [[3.714, 3.658, 12.684], [8.601, 8.951, 3.136], [8.314, 4.146, 9.492], [6.135, 12.224, 8.957], [0.75, 2.388, 14.017], [7.416, 7.624, 10.559], [10.164, 1.482, 14.184], [11.805, 7.039, 3.392], [7.256, 2.625, 12.662], [12.911, 13.92, 13.467], [2.695, 4.86, 1.631]], "Sb": [[8.356, 3.308, 2.703], [9.042, 13.513, 11.211], [12.449, 10.692, 3.484], [8.032, 6.697, 6.844], [5.39, 2.759, 2.024], [8.811, 0.227, 7.396], [14.03, 3.721, 3.089], [4.253, 12.042, 2.221], [11.936, 10.711, 12.851], [2.532, 6.824, 8.014], [1.88, 12.164, 13.47], [12.764, 14.159, 4.116], [3.007, 11.662, 7.76], [3.494, 0.536, 10.684], [7.342, 11.942, 5.142]], "Se": [[1.241, 9.165, 7.993], [8.309, 12.084, 7.927], [1.003, 5.903, 2.912], [7.269, 2.129, 10.348], [1.831, 9.518, 13.663], [11.421, 12.57, 0.285], [0.89, 0.022, 3.683], [0.97, 7.011, 11.064], [8.824, 5.786, 11.147], [11.116, 13.852, 8.334], [0.994, 1.045, 10.168], [5.011, 10.196, 8.53], [3.419, 3.927, 10.349], [9.286, 3.546, 13.421], [5.07, 7.17, 10.724], [10.472, 1.723, 2.132], [13.02, 8.534, 4.786], [2.873, 12.402, 11.037], [12.013, 7.629, 1.072], [12.034, 3.093, 9.099], [2.917, 8.609, 2.638], [10.455, 5.957, 7.516], [0.283, 5.798, 7.208], [12.072, 5.908, 12.48], [2.37, 5.349, 13.707], [11.914, 1.406, 12.533], [2.308, 2.532, 1.723], [4.411, 12.559, 14.119], [5.855, 4.418, 13.242], [12.05, 1.764, 5.626], [6.679, 0.709, 13.886], [6.234, 8.783, 3.321], [3.263, 3.568, 7.238], [12.174, 4.929, 4.389], [3.354, 1.372, 13.243], [8.79, 14.082, 4.867], [3.322, 11.146, 5.215], [12.645, 8.966, 10.149], [4.836, 5.267, 2.542], [6.56, 4.987, 8.137], [13.62, 12.402, 11.747], [9.145, 5.568, 1.707], [4.281, 14.356, 4.303], [9.945, 11.058, 11.264], [9.312, 10.214, 5.02], [9.354, 10.087, 1.162], [7.201, 7.441, 14.046], [3.758, 7.393, 5.792], [6.844, 12.696, 2.37], [4.799, 13.795, 7.839], [8.291, 3.619, 5.118], [0.383, 11.23, 2.28], [8.126, 8.68, 8.58], [6.524, 12.689, 11.248], [12.857, 12.067, 5.645], [12.992, 3.953, 0.669], [0.081, 0.222, 0.62]]}}, "structure_relaxed_by_dft": {"cubic_cell_side_angstrom": 14.534, "positions_angstrom": {"As": [[13.267, 6.796, 10.545], [7.417, 9.211, 12.675], [2.318, 9.151, 4.938], [0.98, 3.596, 7.692], [4.956, 9.476, 12.278], [13.816, 6.226, 14.506], [3.007, 2.982, 5.001], [1.083, 3.438, 10.22], [9.557, 7.044, 3.814], [9.676, 3.646, 7.579], [4.74, 8.157, 14.389], [7.583, 10.948, 14.455], [12.683, 1.254, 7.959], [2.272, 0.674, 5.725], [5.685, 10.006, 1.261], [0.948, 9.347, 10.507], [8.826, 14.033, 14.045], [0.92, 9.212, 1.48], [5.312, 2.028, 4.891]], "Ge": [[3.739, 3.595, 12.787], [8.734, 9.193, 3.021], [8.078, 4.137, 9.453], [6.419, 12.115, 8.996], [0.717, 2.352, 14.157], [7.04, 7.194, 10.06], [10.284, 1.484, 14.244], [12.004, 7.106, 3.469], [7.312, 2.631, 12.693], [13.021, 14.022, 13.695], [2.784, 4.706, 1.604]], "Sb": [[8.615, 3.484, 3.494], [9.214, 13.499, 11.407], [12.633, 10.766, 3.444], [7.991, 6.793, 6.497], [5.942, 2.775, 2.341], [9.034, 14.463, 7.702], [14.099, 3.702, 2.994], [4.454, 12.233, 2.071], [12.1, 10.768, 13.231], [2.587, 6.929, 8.034], [2.001, 12.339, 13.61], [12.793, 14.314, 4.176], [3.25, 11.802, 7.712], [3.498, 0.468, 10.789], [7.306, 12.318, 4.973]], "Se": [[1.354, 9.265, 8.069], [8.557, 11.92, 7.946], [1.061, 5.839, 2.821], [7.144, 2.122, 10.351], [1.793, 9.686, 13.778], [11.498, 12.704, 0.404], [0.83, 0.144, 3.885], [1.073, 7.0, 11.142], [8.644, 5.727, 11.125], [11.467, 13.78, 8.362], [1.019, 1.017, 10.169], [5.107, 10.202, 8.613], [3.464, 3.822, 10.435], [9.376, 3.522, 13.376], [4.87, 7.37, 11.048], [10.827, 1.709, 1.928], [13.207, 8.644, 4.825], [2.77, 12.496, 11.101], [12.177, 7.639, 1.153], [11.446, 3.038, 9.102], [3.028, 8.69, 2.66], [10.271, 5.956, 7.438], [0.322, 5.868, 7.294], [12.316, 5.962, 12.572], [2.414, 5.292, 13.815], [12.014, 1.253, 12.535], [2.217, 2.435, 1.698], [4.657, 12.503, 14.048], [5.866, 4.379, 13.344], [12.016, 1.762, 5.71], [6.73, 0.673, 13.833], [6.393, 8.926, 3.259], [3.352, 3.715, 7.282], [12.358, 5.003, 4.434], [3.309, 1.301, 13.329], [8.868, 14.405, 5.108], [3.62, 11.178, 5.177], [13.068, 9.273, 10.46], [4.875, 5.182, 2.589], [6.341, 5.527, 8.402], [13.821, 12.41, 12.096], [9.05, 5.595, 1.997], [4.177, 14.433, 4.426], [10.132, 11.048, 11.594], [9.442, 10.728, 4.648], [9.462, 9.74, 0.833], [7.001, 7.386, 14.21], [3.754, 7.401, 5.748], [6.802, 13.255, 2.529], [5.121, 13.765, 7.894], [7.051, 4.651, 5.323], [0.53, 11.348, 2.438], [8.116, 8.9, 9.03], [6.755, 12.56, 11.311], [12.87, 12.157, 5.633], [13.004, 4.035, 0.617], [0.063, 0.218, 0.713]]}}, "run_times": ["melt and quench on a learned NEP in LAMMPS, and an anneal on PET-MAD-S 1.6, 6 runs (98 to 102 atoms): 948 to 1,202 s each on 4 vCPUs (AMD EPYC).", "r²SCAN+rVV10 relaxation in VASP, 6 runs (98 to 102 atoms): 335 to 2,470 s each on 16 vCPUs (AMD EPYC, Intel Xeon).", "r²SCAN response to a field in VASP, 4 runs (98 to 102 atoms): 2,001 to 2,512 s each on 16 vCPUs (AMD EPYC).", "r²SCAN+rVV10 force constants in VASP, 4 runs (98 to 102 atoms): 489 to 1,358 s each on 16 vCPUs (AMD EPYC).", "r²SCAN+rVV10 elastic constants in VASP, 6 runs (98 to 102 atoms): 883 to 1,161 s each on 16 vCPUs (AMD EPYC).", "HSE06 levels in VASP, 4 runs (98 to 102 atoms): 138 to 242 s each on 16 vCPUs (AMD EPYC, Intel Xeon).", "r²SCAN optical spectrum in VASP, 4 runs (98 to 102 atoms): 357 to 768 s each on 16 vCPUs (AMD EPYC, Intel Xeon)."]}